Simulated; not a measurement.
{"formula": "CrOF", "space_group": "P2_1/m", "property": "magnetic ground state among collinear orders", "method": {"name": "r²SCAN+U (U = 1 eV on Cr)", "program": "dft", "known_error": "On oxides and halides with a U in our tests, it told rightly whether a magnet has a net moment or is an antiferromagnet in 158 of 184, missed measured ordered moments by 0.3 μB on average, and gave an order to 10 of 11 that really have none. Its competing phases and elements may have used any of our builds. Put on one zero, their energies agreed within 0.13 meV per atom in nine of ten, but about one magnetic run in fifty ended in another state."}, "notes": ["The moments are spins alone, and a site's is that within a sphere whose radius is about 0.4 of its atom's shortest bond.", "A label such as Cr1 counts that element's sites, in the structure's order.", "In our tests on oxides, the gap in r²SCAN with a U missed measured ones by 0.5 eV on average, and was about as often too wide as too narrow."], "caution": "Some of these results are doubtful; see the notes after them.", "values": {"magnetic_order": "ferrimagnetic", "kind_of_order_is_decided_in_this_method": true, "net_moment_μB_per_formula_unit": 0.0, "site_moments_μB": {"Cr1": 2.38, "Cr2": -2.46, "Cr3": 2.36, "Cr4": -2.31, "F4": -0.03}, "list_of_orders": [{"order": "the ground state's order (spins opposed in none of the Cr2–Cr2 pairs at 2.94 Å, none of the Cr1–Cr1 pairs at 2.98 Å, all of the Cr3–Cr4 pairs at 3.40 Å, all of the Cr1–Cr4 pairs at 3.43 Å, none of the Cr1–Cr3 pairs at 3.75 Å and none of the Cr2–Cr4 pairs at 3.88 Å)", "energy_meV_per_magnetic_atom": -8.8}, {"order": "spins opposed in none of the Cr2–Cr2 pairs at 2.94 Å, none of the Cr1–Cr1 pairs at 2.98 Å, none of the Cr3–Cr4 pairs at 3.40 Å, all of the Cr1–Cr4 pairs at 3.43 Å, none of the Cr1–Cr3 pairs at 3.75 Å and none of the Cr2–Cr4 pairs at 3.88 Å", "energy_meV_per_magnetic_atom": -5.9}, {"order": "spins opposed in none of the Cr2–Cr2 pairs at 2.94 Å, all of the Cr1–Cr1 pairs at 2.98 Å, all of the Cr3–Cr4 pairs at 3.40 Å, all of the Cr1–Cr4 pairs at 3.43 Å, all of the Cr1–Cr3 pairs at 3.75 Å and none of the Cr2–Cr4 pairs at 3.88 Å", "energy_meV_per_magnetic_atom": -5.2}, {"order": "parallel spins", "energy_meV_per_magnetic_atom": 0}, {"order": "spins opposed in all of the Cr2–Cr2 pairs at 2.94 Å, all of the Cr1–Cr1 pairs at 2.98 Å, all of the Cr3–Cr4 pairs at 3.40 Å, all of the Cr1–Cr4 pairs at 3.43 Å, all of the Cr1–Cr3 pairs at 3.75 Å and all of the Cr2–Cr4 pairs at 3.88 Å", "energy_meV_per_magnetic_atom": 0.9}]}, "structure": {"cell": {"a": 7.623, "b": 2.993, "c": 12.726, "beta": 84.18}, "sites": [["Cr", "2e", 0.1609, 0.25, 0.4577], ["Cr", "2e", 0.3364, 0.25, 1.0301], ["Cr", "2e", 0.7277, 0.25, 0.3419], ["Cr", "2e", 0.619, 0.25, 0.7592], ["O", "2e", 0.5207, 0.25, 0.2715], ["O", "2e", 0.5285, 0.25, 0.9167], ["O", "2e", 0.9117, 0.25, 0.4389], ["O", "2e", 0.7572, 0.25, 0.6281], ["F", "2e", 0.2262, 0.25, 0.1814], ["F", "2e", 0.1743, 0.25, 0.7384], ["F", "2e", 0.3666, 0.25, 0.5633], ["F", "2e", 0.7983, 0.25, 0.0174]], "relaxed_in": "r²SCAN+U (U = 1 eV on Cr)", "starting_structure": "a calculated one from the Materials Project"}, "ground_state": {"method": "r²SCAN+U", "program": "dft", "energy_above_hull_meV_per_atom": 93}, "notes_on_the_results": {"notes": ["By their coarse meshes of k-points, the list's energies can be several meV off.", "The crystal's relaxation moved far from the starting structure.", "Another structure of this formula, one from the Materials Project in space group Pmmn, lies 58 meV per atom below the crystal.", "Spins are parallel out to 3.15 Å, and opposed in all of the Cr3–Cr4 pairs at 3.40 Å and in all of the Cr1–Cr4 pairs at 3.43 Å. The pairs that O bridges at over 140° are Cr–O–Cr at 3.75 Å (148°) and 3.88 Å (151°), all parallel.", "This is the lowest state found from 63 collinear starts. The list's distances and energies, per Cr, are from rougher runs with fewer k-points, on the structure relaxed from parallel spins. With the two compared states relaxed and with the full k-points, this state lies 9.6 meV per Cr below parallel spins. The list leaves out further states, from −5.0 up."]}}